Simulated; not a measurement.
{"formula": "Sc6GaSi2", "space_group": "Immm", "property": "magnetic ground state among collinear orders", "method": {"name": "r²SCAN", "program": "dft", "known_error": "On metals with no moment on V to Ni or in an f shell in our tests, it told rightly whether a magnet has a net moment or is an antiferromagnet in 4 of 7, gave moments to 7 of 18 that have no magnetic order, and made weak magnets' moments several times too large. Its competing phases and elements may have used any of our builds. Put on one zero, their energies agreed within 0.13 meV per atom in nine of ten, but about one magnetic run in fifty ended in another state."}, "notes": ["The moments are spins alone, and a site's is that within a sphere whose radius is about 0.4 of its atom's shortest bond.", "A label such as Sc1 counts that element's sites, in the structure's order."], "caution": "Some of these results are doubtful; see the notes after them.", "structure": {"cell": {"a": 8.711, "b": 8.849, "c": 9.576}, "sites": [["Sc", "8l", 0, 0.2944, 0.3244], ["Sc", "8m", 0.1959, 0, 0.2478], ["Sc", "8n", 0.1809, 0.2736, 0], ["Ga", "2a", 0, 0, 0], ["Ga", "2c", 0.5, 0.5, 0], ["Si", "4e", 0.3522, 0, 0], ["Si", "4j", 0.5, 0, 0.3773]], "relaxed_in": "r²SCAN", "starting_structure": "a calculated one from the Alexandria database"}, "values": {"magnetic_order": "antiferromagnetic", "kind_of_order_is_decided_in_this_method": false, "net_moment_μB_per_formula_unit": 0.0, "site_moments_μB": {"Sc1": [0.1, -0.1], "Sc2": [0.15, -0.15], "Sc3": [0.16, -0.16], "Ga2": [0.07, -0.07]}, "list_of_orders": [{"order": "the ground state's order (spins opposed in half of the Sc2–Sc3 pairs at 3.39 Å)", "energy_meV_per_magnetic_atom": -2.8}, {"order": "spins opposed in all of the Sc2–Sc3 pairs at 3.39 Å", "energy_meV_per_magnetic_atom": -0.7}, {"order": "parallel spins (0.1 μB on Sc)", "energy_meV_per_magnetic_atom": 0}, {"order": "no moments", "energy_meV_per_magnetic_atom": 3.1}]}, "ground_state": {"method": "r²SCAN", "program": "dft", "energy_above_hull_meV_per_atom": 36}, "notes_on_the_results": {"notes": ["By their coarse meshes of k-points, the list's energies can be several meV off.", "The magnetic order is undecided, since the lowest states are too close to rank with confidence. One of them has a net moment of 1.1 μB per formula unit, and the values are for another. Spins are parallel out to 3.20 Å, and opposed in half of the Sc1–Sc2 pairs at 3.29 Å and in none of the Sc1–Sc3 pairs at 3.30 Å. Only some starts reach its moments, and DFT often gives such a metal moments that the real one lacks, so this one's may not be real.", "This is the lowest state found from 50 collinear starts. The list's distances and energies, per Sc, are from rougher runs with fewer k-points, on the structure relaxed from parallel spins. With the two compared states relaxed and with the full k-points, this state lies 2.8 meV per Sc below parallel spins."]}}